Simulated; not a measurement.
{"formula": "C9H10N4S2", "space_group": "P-1", "property": "refractive index and optical absorption", "method": {"name": "r²SCAN+rVV10 by independent particles, moved to HSE06's gap, without excitons, local fields, phonons or spin–orbit coupling", "program": "dft", "known_error": "In our tests on three crystals of molecules or rare-gas atoms the refractive index was 6 to 9% too high, partly because their relaxed cells are denser than the measured ones."}, "notes": ["Local fields, which are strong in a molecule or a molecular ion, would lower the index most along its bonds, and can halve the birefringence.", "The onsets rest on HSE06's gap, which is too narrow in such crystals, and leave out excitons, which lower a real edge and so take back much of that error, or reverse it. In our two tests, that gap lay 0.3 and 0.4 eV above the measured edge of absorption.", "Coordinates of k are in the reciprocal axes of the conventional cell.", "The remaining notes are on the crystal's structure and ground state.", "In a crystal of molecules, the gap in r²SCAN+rVV10 was typically 35 to 45% narrower than by G₀W₀ in our tests."], "values": {"refractive_index_at_long_wavelengths": 1.82, "electronic_permittivity": 3.33, "refractive_index_at_589_nm": 1.87, "refractive_index_at_589_nm_by_polarisation": {"at 34° from a": 1.77, "at 55° from b": 1.87, "at 35° from b": 1.97}, "birefringence_at_long_wavelengths": 0.191, "birefringence_at_589_nm": 0.207, "abbe_number": 24, "onset_of_direct_absorption_at_1_per_μm_eV": 4.28, "onset_above_band_gap_eV": 0.07, "onset_of_direct_absorption_at_10_per_μm_eV": 4.48, "direct_absorption_at_589_nm_per_μm": 0, "efficiency_of_an_ideal_solar_cell_0.5_μm_thick_by_direct_absorption_percent": 0.0}, "structure": {"cell": {"a": 6.81, "b": 9.19, "c": 9.471, "alpha": 68.49, "beta": 72.32, "gamma": 73.67}, "sites": [["C", "2i", 0.0264, 0.176, 0.4811], ["C", "2i", 0.0875, 0.7186, 0.4414], ["C", "2i", 0.1881, 0.3624, 0.0768], ["C", "2i", 0.205, 0.0777, 0.0789], ["C", "2i", 0.2578, 0.2393, 0.0133], ["C", "2i", 0.2644, 0.1551, 0.607], ["C", "2i", 0.2729, 0.6456, 0.9447], ["C", "2i", 0.3871, 0.7151, 0.8038], ["C", "2i", 0.3945, 0.4344, 0.8433], ["H", "2i", 0.0308, 0.856, 0.5962], ["H", "2i", 0.0883, 0.3717, 0.1871], ["H", "2i", 0.0948, 0.063, 0.1918], ["H", "2i", 0.1328, 0.0578, 0.0004], ["H", "2i", 0.1859, 0.6993, 0.035], ["H", "2i", 0.2437, 0.6504, 0.4458], ["H", "2i", 0.3441, -0.0162, 0.0932], ["H", "2i", 0.4147, 0.8356, 0.7585], ["H", "2i", 0.4626, 0.1632, 0.7251], ["H", "2i", 0.4306, 0.958, 0.4016], ["N", "2i", 0.2241, 0.1044, 0.5072], ["N", "2i", 0.2768, 0.4875, 0.9667], ["N", "2i", 0.3879, 0.2851, 0.8668], ["N", "2i", 0.4437, 0.1064, 0.6566], ["S", "2i", 0.0573, 0.2968, 0.6726], ["S", "2i", 0.5057, 0.5845, 0.6939]], "relaxed_in": "r²SCAN+rVV10", "starting_structure": "a measured one from the Crystallography Open Database"}, "ground_state": {"method": "r²SCAN+rVV10", "program": "dft", "energy_above_hull_meV_per_atom": 216, "magnetic_order": "none"}, "notes_on_the_results": {"notes": ["Every transition is moved up by 0.85 eV, which makes the least direct gap 4.24 eV, as in HSE06. The band gap in HSE06 is 4.21 eV, and without phonons nothing is absorbed between the two.", "The transition across r²SCAN+rVV10's least direct gap, at a point near k = (−0.03, 0.55, 0.41), is weak: its Kane energy 2|p|²/m is 0.11 eV, as a mean over polarisations. The first transition at that point whose mean Kane energy is 1 eV or more lies 1.11 eV higher.", "Some polarisation reaches 1 per μm at 4.24 eV, and at 4.53 eV all of them do, a spread of 0.29 eV. The first polarisation lies at 51° from a and the last at 26° from c, 89° apart.", "Up to 11 eV, the mean ε₂, smoothed by 0.1 eV, has 5 peaks, of which the lowest in energy and the most prominent are 2.4 at 5.0 eV, 2.9 at 5.4 eV, 3.3 at 6.3 eV and 3.0 at 9.6 eV."]}, "run_times": {"this_property": ["HSE06 single point with band energies (50 atoms, 12 k-points, bands at 8 k-points): 41 s on 16 vCPUs (AMD EPYC).", "r²SCAN+rVV10 single point with independent-particle optics (50 atoms, 36 k-points, 201 bands, k·p interpolation between the k-points): 34 s on 16 vCPUs (AMD EPYC).", "r²SCAN+rVV10 single point with independent-particle optics (50 atoms, 36 k-points, 1 k-point for the optics, 71 empty bands): 26 s on 16 vCPUs (AMD EPYC).", "Together these used 27 vCPU-minutes."]}}